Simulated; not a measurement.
{"material": "amorphous SnO₂ on 4H-SiC", "family": "amorphous insulators on GaN and silicon carbide", "design": {"channel": "4H-SiC", "host": "Sn", "guest": null, "share": 0.4, "nitrogen": 0}, "what": "one periodic stack of amorphous SnO₂ and 4H-SiC(0001), with two interfaces", "formula": "Sn34C120H24O80Si120", "method": "Quenched from the melt with the learned potential PET-MAD, and partly relaxed in r²SCAN with the channel's inner planes held. The barriers use this stack's line-up, HSE06 edges for the channel, and dielectric-dependent PBE0 edges for the vibrating glass. The channel is two mirrored halves, whose backs are capped with hydrogen and face each other across a gap.", "check_against_measurements": {"summary": "Barriers for holes were compared with 18 photoemission values from three groups, mostly of simple oxides on GaN. A change of insulator within one group's values was 0.63 eV off, against 1.03 eV for predicting no change, but among the metal oxides alone it was hardly better than predicting no change. Barriers for electrons failed the same check (1.6 eV off, no better than no change), and oxynitrides, the interface's own dipole and the other properties are unchecked.", "properties": {"barrier for holes": {"bar": "missed, with an error in a change of 0.63 eV, where 0.5 was allowed and predicting no change gives 1.03", "least_change_taken_as_resolved": "0.65 eV"}}, "failed": {"barrier for electrons": "an error in a change of 1.63 eV, against a bar of 0.50 and 1.60 for predicting no change"}}, "known_limit": "Against 12 measured cases on GaN and SiC, ten of this method's conduction edges were within about 0.8 eV, as often high as low. MgO's was about 3 eV too low, and that of an oxide of Al and Ti 1.5 eV too high. So a change in the barrier for electrons between insulators was no better than predicting none.", "caveats": ["By our own rule, a cell is partly crystallised if its cations' strongest Bragg peak is over half a perfect crystal's. Glassy ones have 0.15 to 0.4 of it, and some lie between.", "The hybrid's gaps of these glasses can miss those of real films by about 2 eV either way. Silica's is 9.9 eV against a measured 8.9 (Afanas'ev and Stesmans, 2000), and MgO's barriers on GaN are 2.3 eV for holes and 0.1 for electrons, against a measured 1.2 and 2.8 (Supardan and colleagues, 2019)."], "quench_ps": 13.8, "partly_crystallised": false, "strongest_bragg_peak_of_the_cations": 0.299, "barriers_ev": {"electrons": -2.362, "holes": 2.113}, "r2scan_gap_at_one_k_point_ev": 0.655, "largest_force_left_ev_angstrom": 0.054, "structure_from_learned_potential": {"lattice_angstrom": [[9.228, 5.328, 0.0], [-9.228, 5.328, 0.0], [0.0, 0.0, 45.333]], "sites_fractional": [["Si", 0.0029, 0.4982, 0.6063], ["Si", 0.1655, 0.8331, 0.6058], ["Si", 0.0032, 0.9985, 0.6032], ["Si", 0.1676, 0.33, 0.6049], ["Si", 0.3341, 0.6669, 0.6042], ["Si", 0.337, 0.1649, 0.6041], ["Si", 0.4994, 0.4977, 0.6029], ["Si", 0.6666, 0.833, 0.6039], ["Si", 0.4983, 0.9974, 0.6041], ["Si", 0.6711, 0.3343, 0.6056], ["Si", 0.8345, 0.6676, 0.6051], ["Si", 0.8395, 0.1648, 0.6067], ["C", 0.1664, 0.6662, 0.5915], ["C", 0.332, 0.998, 0.5902], ["C", 0.1699, 0.1661, 0.5903], ["C", 0.3321, 0.4975, 0.5903], ["C", 0.5003, 0.8328, 0.5898], ["C", 0.5034, 0.3325, 0.5905], ["C", 0.6668, 0.665, 0.5904], ["C", 0.8356, 0.9993, 0.5908], ["C", 0.671, 0.1664, 0.5921], ["C", 0.8363, 0.5004, 0.5918], ["C", 0.0001, 0.8318, 0.5902], ["C", 0.0023, 0.3323, 0.5914], ["Si", 0.1663, 0.6667, 0.5497], ["Si", 0.3326, 0.9993, 0.5491], ["Si", 0.1674, 0.1667, 0.5489], ["Si", 0.3326, 0.4993, 0.549], ["Si", 0.4998, 0.8333, 0.5489], ["Si", 0.5008, 0.3331, 0.549], ["Si", 0.6668, 0.6664, 0.549], ["Si", 0.8335, 0.0002, 0.5492], ["Si", 0.6679, 0.1669, 0.5499], ["Si", 0.8339, 0.5, 0.5497], ["Si", 1.0, 0.8329, 0.549], ["Si", 0.0003, 0.3332, 0.5496], ["C", 0.1667, 0.5, 0.5352], ["C", 0.3333, 0.8333, 0.5352], ["C", 0.1667, 1.0, 0.5352], ["C", 0.3333, 0.3333, 0.5352], ["C", 0.5, 0.6667, 0.5352], ["C", 0.5, 0.1667, 0.5352], ["C", 0.6667, 0.5, 0.5352], ["C", 0.8333, 0.8333, 0.5352], ["C", 0.6667, 1.0, 0.5352], ["C", 0.8333, 0.3333, 0.5352], ["C", 0.0, 0.6667, 0.5352], ["C", 0.0, 0.1667, 0.5352], ["Si", 0.1667, 0.5, 0.4934], ["Si", 0.3333, 0.8333, 0.4934], ["Si", 0.1667, 1.0, 0.4934], ["Si", 0.3333, 0.3333, 0.4934], ["Si", 0.5, 0.6667, 0.4934], ["Si", 0.5, 0.1667, 0.4934], ["Si", 0.6667, 0.5, 0.4934], ["Si", 0.8333, 0.8333, 0.4934], ["Si", 0.6667, 1.0, 0.4934], ["Si", 0.8333, 0.3333, 0.4934], ["Si", 0.0, 0.6667, 0.4934], ["Si", 0.0, 0.1667, 0.4934], ["C", 0.1667, 0.6667, 0.4795], ["C", 0.3333, 0.0, 0.4795], ["C", 0.1667, 0.1667, 0.4795], ["C", 0.3333, 0.5, 0.4795], ["C", 0.5, 0.8333, 0.4795], ["C", 0.5, 0.3333, 0.4795], ["C", 0.6667, 0.6667, 0.4795], ["C", 0.8333, 0.0, 0.4795], ["C", 0.6667, 0.1667, 0.4795], ["C", 0.8333, 0.5, 0.4795], ["C", 0.0, 0.8333, 0.4795], ["C", 0.0, 0.3333, 0.4795], ["Si", 0.1667, 0.6667, 0.4379], ["Si", 0.3333, 0.0, 0.4379], ["Si", 0.1667, 0.1667, 0.4379], ["Si", 0.3333, 0.5, 0.4379], ["Si", 0.5, 0.8333, 0.4379], ["Si", 0.5, 0.3333, 0.4379], ["Si", 0.6667, 0.6667, 0.4379], ["Si", 0.8333, 0.0, 0.4379], ["Si", 0.6667, 0.1667, 0.4379], ["Si", 0.8333, 0.5, 0.4379], ["Si", 0.0, 0.8333, 0.4379], ["Si", 0.0, 0.3333, 0.4379], ["C", 1.0, 0.5, 0.4241], ["C", 0.1667, 0.8333, 0.4241], ["C", 0.0, 0.0, 0.4241], ["C", 0.1667, 0.3333, 0.4241], ["C", 0.3333, 0.6667, 0.4241], ["C", 0.3333, 0.1667, 0.4241], ["C", 0.5, 0.5, 0.4241], ["C", 0.6667, 0.8333, 0.4241], ["C", 0.5, 1.0, 0.4241], ["C", 0.6667, 0.3333, 0.4241], ["C", 0.8333, 0.6667, 0.4241], ["C", 0.8333, 0.1667, 0.4241], ["Si", 1.0, 0.5, 0.3823], ["Si", 0.1667, 0.8333, 0.3823], ["Si", 0.0, 0.0, 0.3823], ["Si", 0.1667, 0.3333, 0.3823], ["Si", 0.3333, 0.6667, 0.3823], ["Si", 0.3333, 0.1667, 0.3823], ["Si", 0.5, 0.5, 0.3823], ["Si", 0.6667, 0.8333, 0.3823], ["Si", 0.5, 1.0, 0.3823], ["Si", 0.6667, 0.3333, 0.3823], ["Si", 0.8333, 0.6667, 0.3823], ["Si", 0.8333, 0.1667, 0.3823], ["C", 0.1667, 0.6667, 0.3684], ["C", 0.3333, 0.0, 0.3684], ["C", 0.1667, 0.1667, 0.3684], ["C", 0.3333, 0.5, 0.3684], ["C", 0.5, 0.8333, 0.3684], ["C", 0.5, 0.3333, 0.3684], ["C", 0.6667, 0.6667, 0.3684], ["C", 0.8333, 0.0, 0.3684], ["C", 0.6667, 0.1667, 0.3684], ["C", 0.8333, 0.5, 0.3684], ["C", 0.0, 0.8333, 0.3684], ["C", 0.0, 0.3333, 0.3684], ["H", 0.1667, 0.6667, 0.3448], ["H", 0.3333, 0.0, 0.3448], ["H", 0.1667, 0.1667, 0.3448], ["H", 0.3333, 0.5, 0.3448], ["H", 0.5, 0.8333, 0.3448], ["H", 0.5, 0.3333, 0.3448], ["H", 0.6667, 0.6667, 0.3448], ["H", 0.8333, 0.0, 0.3448], ["H", 0.6667, 0.1667, 0.3448], ["H", 0.8333, 0.5, 0.3448], ["H", 0.0, 0.8333, 0.3448], ["H", 0.0, 0.3333, 0.3448], ["Si", 0.9981, 0.5033, 0.9992], ["Si", 0.1663, 0.8366, 0.9999], ["Si", 0.9981, 0.9981, 0.0012], ["Si", 0.1678, 0.3362, 0.9992], ["Si", 0.3284, 0.6649, 0.999], ["Si", 0.333, 0.1677, 0.9992], ["Si", 0.4979, 0.5033, 0.0008], ["Si", 0.6658, 0.8364, 0.0001], ["Si", 0.4996, 0.0023, 0.997], ["Si", 0.6675, 0.3385, 0.9995], ["Si", 0.8306, 0.6696, 0.0016], ["Si", 0.8365, 0.1682, 0.9984], ["C", 0.1647, 0.6687, 0.0136], ["C", 0.3353, 0.0029, 0.0133], ["C", 0.1662, 0.1672, 0.0134], ["C", 0.3325, 0.5016, 0.0145], ["C", 0.4976, 0.8353, 0.0125], ["C", 0.499, 0.3352, 0.0134], ["C", 0.6639, 0.6693, 0.0145], ["C", 0.8327, 0.0015, 0.0141], ["C", 0.6674, 0.169, 0.0119], ["C", 0.8321, 0.5022, 0.0143], ["C", 0.9992, 0.8337, 0.0149], ["C", 0.0, 0.3361, 0.0131], ["Si", 0.1663, 0.6669, 0.0551], ["Si", 0.3342, 0.0005, 0.0549], ["Si", 0.1668, 0.1669, 0.0552], ["Si", 0.333, 0.5003, 0.0555], ["Si", 0.4993, 0.8339, 0.0546], ["Si", 0.4996, 0.3333, 0.0553], ["Si", 0.6659, 0.6672, 0.0558], ["Si", 0.8332, 0.0004, 0.0555], ["Si", 0.6667, 0.1668, 0.0544], ["Si", 0.8333, 0.5001, 0.0555], ["Si", 0.0001, 0.8333, 0.0559], ["Si", 0.9999, 0.3338, 0.0548], ["C", 0.1667, 0.5, 0.0693], ["C", 0.3333, 0.8333, 0.0693], ["C", 0.1667, 1.0, 0.0693], ["C", 0.3333, 0.3333, 0.0693], ["C", 0.5, 0.6667, 0.0693], ["C", 0.5, 0.1667, 0.0693], ["C", 0.6667, 0.5, 0.0693], ["C", 0.8333, 0.8333, 0.0693], ["C", 0.6667, 1.0, 0.0693], ["C", 0.8333, 0.3333, 0.0693], ["C", 0.0, 0.6667, 0.0693], ["C", 0.0, 0.1667, 0.0693], ["Si", 0.1667, 0.5, 0.1111], ["Si", 0.3333, 0.8333, 0.1111], ["Si", 0.1667, 1.0, 0.1111], ["Si", 0.3333, 0.3333, 0.1111], ["Si", 0.5, 0.6667, 0.1111], ["Si", 0.5, 0.1667, 0.1111], ["Si", 0.6667, 0.5, 0.1111], ["Si", 0.8333, 0.8333, 0.1111], ["Si", 0.6667, 1.0, 0.1111], ["Si", 0.8333, 0.3333, 0.1111], ["Si", 0.0, 0.6667, 0.1111], ["Si", 0.0, 0.1667, 0.1111], ["C", 0.1667, 0.6667, 0.125], ["C", 0.3333, 0.0, 0.125], ["C", 0.1667, 0.1667, 0.125], ["C", 0.3333, 0.5, 0.125], ["C", 0.5, 0.8333, 0.125], ["C", 0.5, 0.3333, 0.125], ["C", 0.6667, 0.6667, 0.125], ["C", 0.8333, 0.0, 0.125], ["C", 0.6667, 0.1667, 0.125], ["C", 0.8333, 0.5, 0.125], ["C", 0.0, 0.8333, 0.125], ["C", 0.0, 0.3333, 0.125], ["Si", 0.1667, 0.6667, 0.1666], ["Si", 0.3333, 0.0, 0.1666], ["Si", 0.1667, 0.1667, 0.1666], ["Si", 0.3333, 0.5, 0.1666], ["Si", 0.5, 0.8333, 0.1666], ["Si", 0.5, 0.3333, 0.1666], ["Si", 0.6667, 0.6667, 0.1666], ["Si", 0.8333, 0.0, 0.1666], ["Si", 0.6667, 0.1667, 0.1666], ["Si", 0.8333, 0.5, 0.1666], ["Si", 0.0, 0.8333, 0.1666], ["Si", 0.0, 0.3333, 0.1666], ["C", 1.0, 0.5, 0.1804], ["C", 0.1667, 0.8333, 0.1804], ["C", 0.0, 0.0, 0.1804], ["C", 0.1667, 0.3333, 0.1804], ["C", 0.3333, 0.6667, 0.1804], ["C", 0.3333, 0.1667, 0.1804], ["C", 0.5, 0.5, 0.1804], ["C", 0.6667, 0.8333, 0.1804], ["C", 0.5, 1.0, 0.1804], ["C", 0.6667, 0.3333, 0.1804], ["C", 0.8333, 0.6667, 0.1804], ["C", 0.8333, 0.1667, 0.1804], ["Si", 1.0, 0.5, 0.2222], ["Si", 0.1667, 0.8333, 0.2222], ["Si", 0.0, 0.0, 0.2222], ["Si", 0.1667, 0.3333, 0.2222], ["Si", 0.3333, 0.6667, 0.2222], ["Si", 0.3333, 0.1667, 0.2222], ["Si", 0.5, 0.5, 0.2222], ["Si", 0.6667, 0.8333, 0.2222], ["Si", 0.5, 1.0, 0.2222], ["Si", 0.6667, 0.3333, 0.2222], ["Si", 0.8333, 0.6667, 0.2222], ["Si", 0.8333, 0.1667, 0.2222], ["C", 0.1667, 0.6667, 0.2361], ["C", 0.3333, 0.0, 0.2361], ["C", 0.1667, 0.1667, 0.2361], ["C", 0.3333, 0.5, 0.2361], ["C", 0.5, 0.8333, 0.2361], ["C", 0.5, 0.3333, 0.2361], ["C", 0.6667, 0.6667, 0.2361], ["C", 0.8333, 0.0, 0.2361], ["C", 0.6667, 0.1667, 0.2361], ["C", 0.8333, 0.5, 0.2361], ["C", 0.0, 0.8333, 0.2361], ["C", 0.0, 0.3333, 0.2361], ["H", 0.1667, 0.6667, 0.2597], ["H", 0.3333, 0.0, 0.2597], ["H", 0.1667, 0.1667, 0.2597], ["H", 0.3333, 0.5, 0.2597], ["H", 0.5, 0.8333, 0.2597], ["H", 0.5, 0.3333, 0.2597], ["H", 0.6667, 0.6667, 0.2597], ["H", 0.8333, 0.0, 0.2597], ["H", 0.6667, 0.1667, 0.2597], ["H", 0.8333, 0.5, 0.2597], ["H", 0.0, 0.8333, 0.2597], ["H", 0.0, 0.3333, 0.2597], ["O", 0.3158, 0.6524, 0.9638], ["O", 0.2428, 0.6514, 0.8077], ["Sn", 0.1556, 0.2572, 0.8858], ["Sn", 0.0041, 0.8351, 0.6679], ["O", 0.6616, 0.5208, 0.9182], ["O", 0.6476, 0.8467, 0.8489], ["Sn", 0.5267, 0.1521, 0.6672], ["O", 0.5056, 0.7856, 0.6992], ["Sn", 0.2759, 0.4971, 0.9337], ["Sn", 0.0026, 0.4551, 0.684], ["Sn", 0.5139, 0.034, 0.9182], ["O", 0.9578, 0.5158, 0.7502], ["Sn", 0.7111, 0.4934, 0.6848], ["O", 0.6515, 0.0897, 0.6874], ["O", 0.4515, 0.6529, 0.9138], ["O", 0.676, 0.8429, 0.9638], ["O", 0.8175, 0.6705, 0.9658], ["O", 0.4076, 0.0629, 0.7059], ["O", 0.937, 0.1138, 0.8606], ["O", 0.1974, 0.1173, 0.8613], ["O", 0.139, 0.8018, 0.8581], ["Sn", 0.1229, 0.9553, 0.9345], ["O", 0.4865, 0.9858, 0.875], ["O", 0.8853, 0.9249, 0.6888], ["Sn", 0.7231, 0.7925, 0.7195], ["Sn", 0.6838, 0.359, 0.8717], ["Sn", 0.7666, 0.348, 0.7455], ["O", 0.3, 0.0035, 0.9094], ["O", 0.1937, 0.3466, 0.843], ["O", 0.1218, 0.4064, 0.9037], ["O", 0.7972, 0.3643, 0.698], ["O", 0.3517, 0.1742, 0.6403], ["O", 0.0819, 0.962, 0.8123], ["Sn", 0.5138, 0.1662, 0.8041], ["Sn", 0.714, 0.0509, 0.8607], ["Sn", 0.3343, 0.3258, 0.6676], ["O", 0.4887, 0.4952, 0.6394], ["O", 0.9896, 0.9835, 0.9651], ["O", 0.0569, 0.0902, 0.9157], ["Sn", 0.343, 0.6205, 0.7249], ["O", 0.6576, 0.6492, 0.6861], ["Sn", 0.0603, 0.1235, 0.8268], ["O", 0.9943, 0.7511, 0.9171], ["O", 0.3383, 0.6643, 0.6397], ["O", 0.8939, 0.2414, 0.7578], ["O", 0.3574, 0.0508, 0.7696], ["O", 0.6626, 0.8308, 0.6394], ["O", 0.8384, 0.6761, 0.641], ["Sn", 0.5321, 0.4646, 0.7623], ["O", 0.1771, 0.3392, 0.964], ["O", 0.0251, 0.2884, 0.7005], ["O", 0.0055, 0.4918, 0.642], ["Sn", 0.8532, 0.0217, 0.9348], ["O", 0.8429, 0.1597, 0.9627], ["O", 0.3411, 0.3509, 0.9124], ["O", 0.0683, 0.061, 0.7479], ["O", 0.1663, 0.3115, 0.6416], ["O", 0.7465, 0.7005, 0.7906], ["O", 0.5406, 0.8628, 0.7878], ["O", 0.1666, 0.848, 0.9645], ["Sn", 0.3076, 0.0059, 0.8625], ["O", 0.1543, 0.8357, 0.6414], ["O", 0.3514, 0.5035, 0.6887], ["O", 0.1823, 0.1617, 0.6911], ["O", 0.3411, 0.3004, 0.7445], ["Sn", 0.303, 0.8367, 0.786], ["Sn", 0.6305, 0.6863, 0.9317], ["O", 0.8786, 0.4834, 0.8986], ["O", 0.6681, 0.3585, 0.9631], ["O", 0.8757, 0.7662, 0.7395], ["O", 0.46, 0.5357, 0.8006], ["Sn", 0.734, 0.0562, 0.7775], ["Sn", 0.5327, 0.9758, 0.7205], ["O", 0.0147, 0.9998, 0.6396], ["O", 0.6817, 0.1328, 0.8129], ["O", 0.7729, 0.5587, 0.8533], ["O", 0.9867, 0.5062, 0.9634], ["Sn", 0.0375, 0.7027, 0.73], ["O", 0.706, 0.0419, 0.9082], ["O", 0.6218, 0.3564, 0.7825], ["O", 0.6202, 0.1355, 0.7529], ["O", 0.1057, 0.8008, 0.7694], ["O", 0.4825, 0.9932, 0.6392], ["O", 0.1625, 0.6186, 0.7056], ["O", 0.2226, 0.4753, 0.7555], ["O", 0.3671, 0.9694, 0.8215], ["Sn", 0.95, 0.8685, 0.7792], ["O", 0.5351, 0.6363, 0.7422], ["O", 0.5674, 0.2433, 0.9088], ["O", 0.7109, 0.955, 0.7371], ["O", 0.6738, 0.4677, 0.731], ["O", 0.1223, 0.2647, 0.7916], ["Sn", 0.9844, 0.1269, 0.6708], ["O", 0.9302, 0.6356, 0.6891], ["Sn", 0.4886, 0.3359, 0.9369], ["Sn", 0.5026, 0.676, 0.6625], ["Sn", 0.0886, 0.2616, 0.7471], ["O", 0.8624, 0.1663, 0.6424], ["O", 0.1292, 0.8892, 0.7068], ["Sn", 0.262, 0.0868, 0.731], ["O", 0.5014, 0.0051, 0.961], ["O", 0.4973, 0.5058, 0.9639], ["O", 0.4989, 0.2339, 0.8456], ["O", 0.3379, 0.1699, 0.9626], ["O", 0.6732, 0.3358, 0.6421], ["O", 0.7866, 0.2578, 0.8634], ["O", 0.3579, 0.8077, 0.7433], ["Sn", 0.6158, 0.7535, 0.8106], ["Sn", 0.8556, 0.5445, 0.9389], ["O", 0.8587, 0.9911, 0.7976], ["Sn", 0.2456, 0.4706, 0.8059], ["Sn", 0.9556, 0.6744, 0.8757], ["O", 0.5086, 0.3251, 0.6848], ["O", 0.7989, 0.842, 0.9123]]}, "structure_after_r2scan": {"lattice_angstrom": [[9.228, 5.328, 0.0], [-9.228, 5.328, 0.0], [0.0, 0.0, 45.333]], "sites_fractional": [["Si", 0.0022, 0.4986, 0.6056], ["Si", 0.1647, 0.8323, 0.6057], ["Si", 0.0018, 0.9974, 0.6029], ["Si", 0.1666, 0.3296, 0.6046], ["Si", 0.3328, 0.6663, 0.6041], ["Si", 0.3359, 0.1645, 0.6038], ["Si", 0.4982, 0.4974, 0.6027], ["Si", 0.666, 0.833, 0.6039], ["Si", 0.497, 0.9966, 0.6041], ["Si", 0.6703, 0.3347, 0.6051], ["Si", 0.8319, 0.6651, 0.6049], ["Si", 0.8384, 0.1649, 0.6065], ["C", 0.166, 0.6663, 0.5914], ["C", 0.3311, 0.9975, 0.5903], ["C", 0.1686, 0.1654, 0.5905], ["C", 0.3313, 0.4972, 0.5904], ["C", 0.4996, 0.8324, 0.59], ["C", 0.5024, 0.3324, 0.5905], ["C", 0.6658, 0.6647, 0.5906], ["C", 0.8348, 0.9991, 0.5909], ["C", 0.6696, 0.166, 0.5924], ["C", 0.8355, 0.4999, 0.5915], ["C", 0.9985, 0.8303, 0.5905], ["C", 0.0015, 0.3323, 0.5915], ["Si", 0.1664, 0.6668, 0.5494], ["Si", 0.3323, 0.9992, 0.549], ["Si", 0.1672, 0.1665, 0.5488], ["Si", 0.3324, 0.4992, 0.5488], ["Si", 0.4997, 0.8332, 0.5489], ["Si", 0.5006, 0.3331, 0.5488], ["Si", 0.6666, 0.6663, 0.5489], ["Si", 0.8333, 0.0, 0.5491], ["Si", 0.6677, 0.1667, 0.5497], ["Si", 0.8338, 0.5, 0.5494], ["Si", 0.9996, 0.8325, 0.549], ["Si", 0.0003, 0.3332, 0.5494], ["C", 0.1667, 0.5, 0.5352], ["C", 0.3333, 0.8333, 0.5352], ["C", 0.1667, 1.0, 0.5352], ["C", 0.3333, 0.3333, 0.5352], ["C", 0.5, 0.6667, 0.5352], ["C", 0.5, 0.1667, 0.5352], ["C", 0.6667, 0.5, 0.5352], ["C", 0.8333, 0.8333, 0.5352], ["C", 0.6667, 1.0, 0.5352], ["C", 0.8333, 0.3333, 0.5352], ["C", 0.0, 0.6667, 0.5352], ["C", 0.0, 0.1667, 0.5352], ["Si", 0.1667, 0.5, 0.4934], ["Si", 0.3333, 0.8333, 0.4934], ["Si", 0.1667, 1.0, 0.4934], ["Si", 0.3333, 0.3333, 0.4934], ["Si", 0.5, 0.6667, 0.4934], ["Si", 0.5, 0.1667, 0.4934], ["Si", 0.6667, 0.5, 0.4934], ["Si", 0.8333, 0.8333, 0.4934], ["Si", 0.6667, 1.0, 0.4934], ["Si", 0.8333, 0.3333, 0.4934], ["Si", 0.0, 0.6667, 0.4934], ["Si", 0.0, 0.1667, 0.4934], ["C", 0.1667, 0.6667, 0.4795], ["C", 0.3333, 0.0, 0.4795], ["C", 0.1667, 0.1667, 0.4795], ["C", 0.3333, 0.5, 0.4795], ["C", 0.5, 0.8333, 0.4795], ["C", 0.5, 0.3333, 0.4795], ["C", 0.6667, 0.6667, 0.4795], ["C", 0.8333, 0.0, 0.4795], ["C", 0.6667, 0.1667, 0.4795], ["C", 0.8333, 0.5, 0.4795], ["C", 0.0, 0.8333, 0.4795], ["C", 0.0, 0.3333, 0.4795], ["Si", 0.1667, 0.6667, 0.4379], ["Si", 0.3333, 0.0, 0.4379], ["Si", 0.1667, 0.1667, 0.4379], ["Si", 0.3333, 0.5, 0.4379], ["Si", 0.5, 0.8333, 0.4379], ["Si", 0.5, 0.3333, 0.4379], ["Si", 0.6667, 0.6667, 0.4379], ["Si", 0.8333, 0.0, 0.4379], ["Si", 0.6667, 0.1667, 0.4379], ["Si", 0.8333, 0.5, 0.4379], ["Si", 0.0, 0.8333, 0.4379], ["Si", 0.0, 0.3333, 0.4379], ["C", 1.0, 0.5, 0.4241], ["C", 0.1667, 0.8333, 0.4241], ["C", 0.0, 0.0, 0.4241], ["C", 0.1667, 0.3333, 0.4241], ["C", 0.3333, 0.6667, 0.4241], ["C", 0.3333, 0.1667, 0.4241], ["C", 0.5, 0.5, 0.4241], ["C", 0.6667, 0.8333, 0.4241], ["C", 0.5, 1.0, 0.4241], ["C", 0.6667, 0.3333, 0.4241], ["C", 0.8333, 0.6667, 0.4241], ["C", 0.8333, 0.1667, 0.4241], ["Si", 1.0, 0.5, 0.3823], ["Si", 0.1667, 0.8333, 0.3823], ["Si", 0.0, 0.0, 0.3823], ["Si", 0.1667, 0.3333, 0.3823], ["Si", 0.3333, 0.6667, 0.3823], ["Si", 0.3333, 0.1667, 0.3823], ["Si", 0.5, 0.5, 0.3823], ["Si", 0.6667, 0.8333, 0.3823], ["Si", 0.5, 1.0, 0.3823], ["Si", 0.6667, 0.3333, 0.3823], ["Si", 0.8333, 0.6667, 0.3823], ["Si", 0.8333, 0.1667, 0.3823], ["C", 0.1667, 0.6667, 0.3684], ["C", 0.3333, 0.0, 0.3684], ["C", 0.1667, 0.1667, 0.3684], ["C", 0.3333, 0.5, 0.3684], ["C", 0.5, 0.8333, 0.3684], ["C", 0.5, 0.3333, 0.3684], ["C", 0.6667, 0.6667, 0.3684], ["C", 0.8333, 0.0, 0.3684], ["C", 0.6667, 0.1667, 0.3684], ["C", 0.8333, 0.5, 0.3684], ["C", 0.0, 0.8333, 0.3684], ["C", 0.0, 0.3333, 0.3684], ["H", 0.1667, 0.6667, 0.3448], ["H", 0.3333, 0.0, 0.3448], ["H", 0.1667, 0.1667, 0.3448], ["H", 0.3333, 0.5, 0.3448], ["H", 0.5, 0.8333, 0.3448], ["H", 0.5, 0.3333, 0.3448], ["H", 0.6667, 0.6667, 0.3448], ["H", 0.8333, 0.0, 0.3448], ["H", 0.6667, 0.1667, 0.3448], ["H", 0.8333, 0.5, 0.3448], ["H", 0.0, 0.8333, 0.3448], ["H", 0.0, 0.3333, 0.3448], ["Si", 0.9989, 0.5022, 0.9996], ["Si", 0.1663, 0.8353, 0.0002], ["Si", 0.9985, 0.9973, 0.0018], ["Si", 0.1681, 0.3353, 0.9995], ["Si", 0.3289, 0.6645, 0.9992], ["Si", 0.3328, 0.1662, 0.9996], ["Si", 0.498, 0.5018, 0.0012], ["Si", 0.6661, 0.8355, 0.0006], ["Si", 0.4993, 0.0008, 0.9978], ["Si", 0.6679, 0.3369, 0.0], ["Si", 0.8304, 0.6686, 0.0016], ["Si", 0.837, 0.1675, 0.9989], ["C", 0.1654, 0.668, 0.0136], ["C", 0.3349, 0.0016, 0.0134], ["C", 0.1663, 0.1664, 0.0134], ["C", 0.3329, 0.501, 0.0144], ["C", 0.498, 0.8342, 0.0126], ["C", 0.4992, 0.334, 0.0134], ["C", 0.6641, 0.6682, 0.0144], ["C", 0.833, 0.0007, 0.0143], ["C", 0.6676, 0.168, 0.012], ["C", 0.8325, 0.5016, 0.0142], ["C", 0.9991, 0.8324, 0.0148], ["C", 0.0007, 0.3354, 0.0131], ["Si", 0.1664, 0.6668, 0.0552], ["Si", 0.3339, 0.0002, 0.0551], ["Si", 0.1668, 0.1667, 0.0553], ["Si", 0.3331, 0.5003, 0.0556], ["Si", 0.4992, 0.8335, 0.0549], ["Si", 0.4995, 0.333, 0.0554], ["Si", 0.6659, 0.667, 0.0559], ["Si", 0.8332, 0.0003, 0.0557], ["Si", 0.6668, 0.1667, 0.0547], ["Si", 0.8334, 0.5001, 0.0556], ["Si", 0.9999, 0.8328, 0.056], ["Si", 0.0001, 0.3337, 0.055], ["C", 0.1667, 0.5, 0.0693], ["C", 0.3333, 0.8333, 0.0693], ["C", 0.1667, 1.0, 0.0693], ["C", 0.3333, 0.3333, 0.0693], ["C", 0.5, 0.6667, 0.0693], ["C", 0.5, 0.1667, 0.0693], ["C", 0.6667, 0.5, 0.0693], ["C", 0.8333, 0.8333, 0.0693], ["C", 0.6667, 1.0, 0.0693], ["C", 0.8333, 0.3333, 0.0693], ["C", 0.0, 0.6667, 0.0693], ["C", 0.0, 0.1667, 0.0693], ["Si", 0.1667, 0.5, 0.1111], ["Si", 0.3333, 0.8333, 0.1111], ["Si", 0.1667, 1.0, 0.1111], ["Si", 0.3333, 0.3333, 0.1111], ["Si", 0.5, 0.6667, 0.1111], ["Si", 0.5, 0.1667, 0.1111], ["Si", 0.6667, 0.5, 0.1111], ["Si", 0.8333, 0.8333, 0.1111], ["Si", 0.6667, 1.0, 0.1111], ["Si", 0.8333, 0.3333, 0.1111], ["Si", 0.0, 0.6667, 0.1111], ["Si", 0.0, 0.1667, 0.1111], ["C", 0.1667, 0.6667, 0.125], ["C", 0.3333, 0.0, 0.125], ["C", 0.1667, 0.1667, 0.125], ["C", 0.3333, 0.5, 0.125], ["C", 0.5, 0.8333, 0.125], ["C", 0.5, 0.3333, 0.125], ["C", 0.6667, 0.6667, 0.125], ["C", 0.8333, 0.0, 0.125], ["C", 0.6667, 0.1667, 0.125], ["C", 0.8333, 0.5, 0.125], ["C", 0.0, 0.8333, 0.125], ["C", 0.0, 0.3333, 0.125], ["Si", 0.1667, 0.6667, 0.1666], ["Si", 0.3333, 0.0, 0.1666], ["Si", 0.1667, 0.1667, 0.1666], ["Si", 0.3333, 0.5, 0.1666], ["Si", 0.5, 0.8333, 0.1666], ["Si", 0.5, 0.3333, 0.1666], ["Si", 0.6667, 0.6667, 0.1666], ["Si", 0.8333, 0.0, 0.1666], ["Si", 0.6667, 0.1667, 0.1666], ["Si", 0.8333, 0.5, 0.1666], ["Si", 0.0, 0.8333, 0.1666], ["Si", 0.0, 0.3333, 0.1666], ["C", 1.0, 0.5, 0.1804], ["C", 0.1667, 0.8333, 0.1804], ["C", 0.0, 0.0, 0.1804], ["C", 0.1667, 0.3333, 0.1804], ["C", 0.3333, 0.6667, 0.1804], ["C", 0.3333, 0.1667, 0.1804], ["C", 0.5, 0.5, 0.1804], ["C", 0.6667, 0.8333, 0.1804], ["C", 0.5, 1.0, 0.1804], ["C", 0.6667, 0.3333, 0.1804], ["C", 0.8333, 0.6667, 0.1804], ["C", 0.8333, 0.1667, 0.1804], ["Si", 1.0, 0.5, 0.2222], ["Si", 0.1667, 0.8333, 0.2222], ["Si", 0.0, 0.0, 0.2222], ["Si", 0.1667, 0.3333, 0.2222], ["Si", 0.3333, 0.6667, 0.2222], ["Si", 0.3333, 0.1667, 0.2222], ["Si", 0.5, 0.5, 0.2222], ["Si", 0.6667, 0.8333, 0.2222], ["Si", 0.5, 1.0, 0.2222], ["Si", 0.6667, 0.3333, 0.2222], ["Si", 0.8333, 0.6667, 0.2222], ["Si", 0.8333, 0.1667, 0.2222], ["C", 0.1667, 0.6667, 0.2361], ["C", 0.3333, 0.0, 0.2361], ["C", 0.1667, 0.1667, 0.2361], ["C", 0.3333, 0.5, 0.2361], ["C", 0.5, 0.8333, 0.2361], ["C", 0.5, 0.3333, 0.2361], ["C", 0.6667, 0.6667, 0.2361], ["C", 0.8333, 0.0, 0.2361], ["C", 0.6667, 0.1667, 0.2361], ["C", 0.8333, 0.5, 0.2361], ["C", 0.0, 0.8333, 0.2361], ["C", 0.0, 0.3333, 0.2361], ["H", 0.1667, 0.6667, 0.2597], ["H", 0.3333, 0.0, 0.2597], ["H", 0.1667, 0.1667, 0.2597], ["H", 0.3333, 0.5, 0.2597], ["H", 0.5, 0.8333, 0.2597], ["H", 0.5, 0.3333, 0.2597], ["H", 0.6667, 0.6667, 0.2597], ["H", 0.8333, 0.0, 0.2597], ["H", 0.6667, 0.1667, 0.2597], ["H", 0.8333, 0.5, 0.2597], ["H", 0.0, 0.8333, 0.2597], ["H", 0.0, 0.3333, 0.2597], ["O", 0.3172, 0.6524, 0.9638], ["O", 0.2446, 0.6574, 0.807], ["Sn", 0.1614, 0.2565, 0.8868], ["Sn", 0.0041, 0.8349, 0.6677], ["O", 0.6646, 0.5149, 0.918], ["O", 0.6444, 0.8415, 0.8489], ["Sn", 0.5195, 0.1524, 0.666], ["O", 0.498, 0.7879, 0.698], ["Sn", 0.2853, 0.4973, 0.9347], ["Sn", 0.0065, 0.4491, 0.6822], ["Sn", 0.5075, 0.0252, 0.919], ["O", 0.9423, 0.5226, 0.7545], ["Sn", 0.7127, 0.4976, 0.68], ["O", 0.6525, 0.1015, 0.6869], ["O", 0.4614, 0.6511, 0.9144], ["O", 0.6779, 0.8413, 0.964], ["O", 0.8149, 0.6667, 0.9654], ["O", 0.4021, 0.0607, 0.7046], ["O", 0.9374, 0.1067, 0.8617], ["O", 0.2039, 0.1229, 0.8606], ["O", 0.141, 0.8015, 0.8578], ["Sn", 0.1214, 0.9512, 0.9349], ["O", 0.484, 0.977, 0.8758], ["O", 0.8857, 0.9261, 0.689], ["Sn", 0.7231, 0.7935, 0.719], ["Sn", 0.6874, 0.3518, 0.8727], ["Sn", 0.7645, 0.3523, 0.7431], ["O", 0.2974, 0.9992, 0.9094], ["O", 0.1891, 0.3512, 0.8433], ["O", 0.1323, 0.4093, 0.9041], ["O", 0.8067, 0.3764, 0.6973], ["O", 0.3502, 0.1738, 0.6404], ["O", 0.0853, 0.9718, 0.8119], ["Sn", 0.512, 0.1731, 0.8041], ["Sn", 0.7154, 0.0381, 0.8647], ["Sn", 0.3336, 0.3275, 0.6675], ["O", 0.4881, 0.4953, 0.6396], ["O", 0.9894, 0.9804, 0.9654], ["O", 0.0577, 0.0882, 0.916], ["Sn", 0.3397, 0.6246, 0.7243], ["O", 0.6518, 0.649, 0.6862], ["Sn", 0.061, 0.1301, 0.8271], ["O", 0.9938, 0.7453, 0.917], ["O", 0.3342, 0.6622, 0.6398], ["O", 0.8996, 0.2458, 0.7552], ["O", 0.3573, 0.0549, 0.7686], ["O", 0.6626, 0.8317, 0.6396], ["O", 0.832, 0.6673, 0.6414], ["Sn", 0.5227, 0.4616, 0.7594], ["O", 0.1801, 0.3383, 0.964], ["O", 0.0271, 0.2861, 0.6996], ["O", 0.0017, 0.4977, 0.6417], ["Sn", 0.8535, 0.0175, 0.9366], ["O", 0.8456, 0.1597, 0.9631], ["O", 0.3461, 0.3472, 0.9127], ["O", 0.0669, 0.0609, 0.7479], ["O", 0.165, 0.3114, 0.6417], ["O", 0.7533, 0.7116, 0.7931], ["O", 0.543, 0.8752, 0.7884], ["O", 0.1654, 0.8443, 0.9646], ["Sn", 0.3101, 0.0061, 0.8627], ["O", 0.1529, 0.8339, 0.6416], ["O", 0.3464, 0.5041, 0.6887], ["O", 0.1822, 0.1592, 0.6905], ["O", 0.3299, 0.2982, 0.7427], ["Sn", 0.3045, 0.8435, 0.7853], ["Sn", 0.6395, 0.6827, 0.9331], ["O", 0.8822, 0.4735, 0.8995], ["O", 0.6696, 0.3561, 0.9633], ["O", 0.871, 0.7684, 0.7408], ["O", 0.4575, 0.5411, 0.7996], ["Sn", 0.7371, 0.0675, 0.776], ["Sn", 0.5325, 0.9791, 0.7189], ["O", 0.0127, 0.9971, 0.6396], ["O", 0.6885, 0.1586, 0.8085], ["O", 0.7825, 0.549, 0.8534], ["O", 0.9888, 0.5043, 0.9636], ["Sn", 0.0265, 0.6995, 0.7307], ["O", 0.7032, 0.036, 0.9102], ["O", 0.6059, 0.3597, 0.7819], ["O", 0.6216, 0.1426, 0.7501], ["O", 0.1064, 0.8062, 0.7692], ["O", 0.4807, 0.9915, 0.6394], ["O", 0.1494, 0.6106, 0.7072], ["O", 0.2238, 0.4798, 0.7552], ["O", 0.3668, 0.9742, 0.8211], ["Sn", 0.9506, 0.8762, 0.7795], ["O", 0.5331, 0.6405, 0.742], ["O", 0.5673, 0.2356, 0.9093], ["O", 0.7053, 0.9536, 0.7365], ["O", 0.6686, 0.4681, 0.7292], ["O", 0.1281, 0.2705, 0.7915], ["Sn", 0.9844, 0.1258, 0.6698], ["O", 0.9223, 0.6438, 0.6903], ["Sn", 0.4912, 0.3315, 0.9378], ["Sn", 0.5003, 0.677, 0.6619], ["Sn", 0.0953, 0.2647, 0.7469], ["O", 0.8624, 0.1684, 0.6425], ["O", 0.126, 0.8867, 0.7072], ["Sn", 0.2564, 0.0824, 0.7299], ["O", 0.501, 0.0038, 0.9615], ["O", 0.4985, 0.5029, 0.9639], ["O", 0.5005, 0.2319, 0.8468], ["O", 0.3377, 0.1666, 0.9626], ["O", 0.6725, 0.3393, 0.642], ["O", 0.7815, 0.2434, 0.8625], ["O", 0.3601, 0.812, 0.743], ["Sn", 0.6125, 0.7574, 0.8096], ["Sn", 0.8558, 0.5381, 0.9395], ["O", 0.8625, 0.0043, 0.7967], ["Sn", 0.2449, 0.4755, 0.806], ["Sn", 0.9626, 0.6646, 0.8762], ["O", 0.5092, 0.3284, 0.6845], ["O", 0.8012, 0.8426, 0.9125]]}, "definitions": "The barrier for holes is the channel's valence edge less the insulator's, and that for electrons is the insulator's conduction edge less the channel's. By our own rule, the glass's valence edge passes over one filled level for every 20 anions, which in oxides usually puts it 0.2 to 0.7 eV under the highest, and with nitrogen can put it further. Its conduction edge passes over up to as many empty levels that are spread over fewer than ten atoms.", "run_times": ["r²SCAN and HSE06 on the channel's crystal (8 atoms): 8 s on 16 vCPUs (Intel Xeon).", "melt, quench and vibrations of the glass with PET-MAD, 6 runs (111 atoms): 838 to 2,584 s each on 4 vCPUs (AMD EPYC, Intel Xeon).", "r²SCAN relaxation of the glass in the DFT code, 6 runs (111 atoms): 96 to 337 s each on 16 vCPUs (AMD EPYC).", "levels of the glass in the DFT code, once with HSE06 and twice with dielectric-dependent PBE0, 6 runs (111 atoms): 281 to 1,157 s each on 16 vCPUs (AMD EPYC, Intel Xeon).", "melt and quench of the insulator on the channel with PET-MAD, 10 runs (282 atoms): 877 to 2,039 s each on 16 vCPUs (AMD EPYC, Intel Xeon).", "r²SCAN relaxation of the stack in the DFT code, 10 runs (378 atoms): 220 to 1,164 s each on 16 vCPUs (AMD EPYC, Intel Xeon)."]}